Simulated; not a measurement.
{"formula": "CaPd2Al2", "space_group": "I4/mmm", "property": "optical response and colour of a metal", "method": {"name": "r²SCAN", "program": "dft", "known_error": "In our tests on 21 metals, its reflectance near 633 nm missed the measured one by 4 percentage points in the median, but by 19 to 28 in copper, TiN and AuAl₂, and in an earlier test by 38 in VN."}, "notes": ["The spectrum is that of independent particles, without local fields or spin–orbit coupling. The free electrons' damping isn't calculated, but taken as 0.1 eV. The transitions between bands are smeared by 0.1 eV, and their lifetimes, which would smooth peaks and dips, are left out.", "A reflectance is a flat surface's at normal incidence, and the colour is that of its mirror reflection in daylight. They and ε are means over polarisations. The film is free-standing and has that mean ε, and the sunlight is AM1.5G. The sphere is far smaller than the wavelength, and a value for a range is a mean over photon energy.", "The lowest plasmon is taken as the first energy at which ε₁ rises through zero with an ε₂ under 2, or under 5 if that zero is sharp. The strongest peak of energy loss can lie far higher. Over 8 eV ε₁ often grazes zero, so the plasmon can be many eV wide, and another zero could have counted. Its energy hasn't been tested against measurement."], "caution": "The crystal's structure or ground state is in some doubt; see the notes after the results.", "structure": {"cell": {"a": 4.28, "c": 20.642}, "sites": [["Ca", "4e", 0, 0, 0.1269], ["Pd", "4d", 0, 0.5, 0.25], ["Pd", "4e", 0, 0, 0.4308], ["Al", "4c", 0, 0.5, 0], ["Al", "4e", 0, 0, 0.3113]], "relaxed_in": "r²SCAN", "starting_structure": "a calculated one from the Alexandria database"}, "values": {"unscreened_plasma_energy_of_free_electrons_eV": 5.83, "least_unscreened_plasma_energy_over_polarisations_eV": 4.3, "polarisation_of_plasmon_and_onset": "across c", "lowest_plasmon_eV": 11.43, "interband_onset_eV": null, "reflectance_percent": {"450 nm": 61, "550 nm": 70, "633 nm": 77, "650 nm": 77}, "permittivity_at_633_nm": {"ε1": -14, "ε2": 8.4}, "interband_ε2": {"0.5 eV": 52, "0.75 eV": 38, "1 eV": 39, "1.25 eV": 20, "1.5 eV": 13, "2 eV": 7.5, "3 eV": 4.0, "5 eV": 4.5}, "plasmonic_quality_−ε1/ε2_at_633_nm": 1.6, "colour_CIELAB": {"L*": 88, "a*": -1, "b*": 10, "C*": 10}, "sunlight_absorbed_by_an_opaque_piece_percent": 24, "daylight_through_a_10_nm_film_percent": 44, "width_of_hyperbolic_range_eV": 0.0, "absorption_of_a_small_sphere_in_water_um2_per_um3": {"400 to 700 nm": 39, "700 to 1350 nm": 2.9}, "mean_interband_ε2_from_800_to_2500_nm": 31}, "ground_state": {"method": "r²SCAN", "program": "dft", "energy_above_hull_meV_per_atom": 47, "magnetic_order": "none"}, "notes_on_the_results": {"notes": ["The free electrons' plasma energy is 5.83 eV (6.5 across c and 4.3 along c). The plasmon is given for light polarised across c, where the crystal conducts best. That polarisation's ε₁ first rises through zero at 4.80 eV, but with an ε₂ of 4.1 that is too damped to count as a plasmon. With such a loss a zero counts only if its width is under a fifth of its energy, and this one's width is 2.56 eV. The lowest zero that is sharp, or has little loss, is the plasmon at 11.43 eV.", "Up to 8 eV, the mean ε₂ of the transitions between bands has local peaks of 5.4 at 3.3 eV and 5.4 at 5.4 eV. For light polarised across c, the ε₂ of the transitions between bands is already over 1 at 0.3 eV, the lowest energy that is looked at, so no onset is given. A clear window, in which it stays under 1 just above the plasmon, is looked for only where the plasmon lies under 5 eV.", "At 633 nm, depending on the polarisation, it reflects 76% across c and 80% along c, a contrast of 4 points.", "Between 0.5 and 5 eV, a small sphere of it in water absorbs with its most prominent peak at 2.87 eV, where its cross-section for each volume is 82 μm² per μm³ and ε is −4.0 + 3.1i for the polarisation that absorbs most. The sphere's plasmon needs ε₁ near −3.5 and a small ε₂.", "From 7.28 eV to 8 eV, the highest that is looked at, ε₁ is negative for one polarisation and positive for another, and that is the widest of several such stretches. But to count as hyperbolic it has to be larger in size than ε₂ in both, and no such range is 0.05 eV wide. Within that stretch it comes nearest at 7.61 eV, where ε is 0.34 + 3.0i across c and −0.31 + 2.7i along c.", "The remaining notes are on the crystal's structure and ground state.", "Another structure of this formula, one from Alexandria in space group P4/nmm, lies 18 meV per atom below the crystal."]}, "run_times": {"this_property": ["r²SCAN single point with independent-particle optics (10 atoms, 400 k-points, 200-point k-mesh for the optics, 143 bands, k·p interpolation between the k-points): 96 s on 4 vCPUs (Intel Xeon)."]}}